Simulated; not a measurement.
{"series": "The ions of BMe₃₋ₙ(OEt)ₙ, in the gas", "what_changes": "the number of Me ligands that OEt replaces, n", "about": "These values are gathered from the members' own records, and the series may have further members that aren't given here. A pair of members is compared in the methods that have both. The methods disagree on it if two put it in opposite orders, each by more than any stated margin, and it's otherwise too close to tell if one is within that margin. Signs are counted likewise. A percentage is null where the mean size is within the margin. Agreement between methods doesn't show that they're right.", "quantities": [{"quantity": "the vertical ionisation energy, in eV", "methods_and_checks": ["Single points in PySCF, in a triple-zeta basis with diffuse functions (quadruple zeta for CCSD(T)), on ωB97X-D3(BJ) structures, with a shared spin–orbit shift and, unless the value is vertical, zero-point energy. A member may never have been made. The check that follows covers only the members that are marked as within it. On 58 measured vertical ionisation energies of main-group molecules (all closed-shell, and mostly halides, hydrides and organics), ωB97M-V is off by a mean of 0.14 eV (1.3%), which passes the limit of 3% that was set beforehand, as do its trends."], "members": [{"member": "BMe3", "note": "It's within the check.", "ωB97M-V": 10.82, "PBE0-D3(BJ)": 10.58, "r²SCAN-D4": 10.39, "B2GP-PLYP-D3(BJ)": 10.84, "CCSD(T)": 11.01}, {"member": "BMe2(OEt)", "ωB97M-V": 10.29, "PBE0-D3(BJ)": 10.03, "r²SCAN-D4": 9.78, "B2GP-PLYP-D3(BJ)": 10.25, "CCSD(T)": 10.47}, {"member": "B(OEt)3", "ωB97M-V": 10.18, "PBE0-D3(BJ)": 9.76, "r²SCAN-D4": 9.37, "B2GP-PLYP-D3(BJ)": 10.15, "CCSD(T)": 10.35}], "agreement": {"margin": 0.05, "all methods": {"on_each_member's_sign": {"agree": 3, "disagree": 0}, "on_each_pair's_order": {"agree": 3, "disagree": 0}}, "PBE0-D3(BJ) against ωB97M-V": {"on_each_member's_sign": {"agree": 3, "disagree": 0}, "on_each_pair's_order": {"agree": 3, "disagree": 0}, "mean_difference": -0.307, "mean_absolute_difference_as_percent_of_the_mean_size": 2.9, "mean_absolute_difference_in_changes_between_members_as_percent_of_their_mean_size": 28.1}, "r²SCAN-D4 against ωB97M-V": {"on_each_member's_sign": {"agree": 3, "disagree": 0}, "on_each_pair's_order": {"agree": 3, "disagree": 0}, "mean_difference": -0.583, "mean_absolute_difference_as_percent_of_the_mean_size": 5.6, "mean_absolute_difference_in_changes_between_members_as_percent_of_their_mean_size": 59.4}, "B2GP-PLYP-D3(BJ) against ωB97M-V": {"on_each_member's_sign": {"agree": 3, "disagree": 0}, "on_each_pair's_order": {"agree": 3, "disagree": 0}, "mean_difference": -0.0167, "mean_absolute_difference_as_percent_of_the_mean_size": 0.3, "mean_absolute_difference_in_changes_between_members_as_percent_of_their_mean_size": 9.4}, "CCSD(T) against ωB97M-V": {"on_each_member's_sign": {"agree": 3, "disagree": 0}, "on_each_pair's_order": {"agree": 3, "disagree": 0}, "mean_difference": 0.18, "mean_absolute_difference_as_percent_of_the_mean_size": 1.7, "mean_absolute_difference_in_changes_between_members_as_percent_of_their_mean_size": 3.1}}}, {"quantity": "the adiabatic ionisation energy, in eV", "methods_and_checks": ["Single points in PySCF, in a triple-zeta basis with diffuse functions (quadruple zeta for CCSD(T)), on ωB97X-D3(BJ) structures, with a shared spin–orbit shift and, unless the value is vertical, zero-point energy. A member may never have been made. Each ion has the lowest form that any start reached. Other isomers weren't searched for, and may lie lower. The check that follows covers only the members that are marked as within it. On 34 measured adiabatic ionisation energies of main-group molecules (mostly small hydrides, halides and alkyls, and none of Ga, In, Sn or Zn), ωB97M-V is off by a mean of 0.16 eV (1.6%), which passes the limit of 3% that was set beforehand, as do its trends."], "members": [{"member": "BMe3", "note": "It's within the check.", "ωB97M-V": 9.79, "PBE0-D3(BJ)": 9.61, "r²SCAN-D4": 9.47, "B2GP-PLYP-D3(BJ)": 9.8, "CCSD(T)": 9.95}, {"member": "BMe2(OEt)", "ωB97M-V": 9.46, "PBE0-D3(BJ)": 9.27, "r²SCAN-D4": 9.1, "B2GP-PLYP-D3(BJ)": 9.43, "CCSD(T)": 9.59}, {"member": "B(OEt)3", "ωB97M-V": 9.64, "PBE0-D3(BJ)": 9.43, "r²SCAN-D4": 9.23, "B2GP-PLYP-D3(BJ)": 9.75, "CCSD(T)": 9.88}], "agreement": {"margin": 0.05, "all methods": {"on_each_member's_sign": {"agree": 3, "disagree": 0}, "on_each_pair's_order": {"agree": 2, "disagree": 0, "too_close_to_tell": 1}}, "PBE0-D3(BJ) against ωB97M-V": {"on_each_member's_sign": {"agree": 3, "disagree": 0}, "on_each_pair's_order": {"agree": 3, "disagree": 0}, "mean_difference": -0.193, "mean_absolute_difference_as_percent_of_the_mean_size": 2.0, "mean_absolute_difference_in_changes_between_members_as_percent_of_their_mean_size": 9.1}, "r²SCAN-D4 against ωB97M-V": {"on_each_member's_sign": {"agree": 3, "disagree": 0}, "on_each_pair's_order": {"agree": 3, "disagree": 0}, "mean_difference": -0.363, "mean_absolute_difference_as_percent_of_the_mean_size": 3.8, "mean_absolute_difference_in_changes_between_members_as_percent_of_their_mean_size": 27.3}, "B2GP-PLYP-D3(BJ) against ωB97M-V": {"on_each_member's_sign": {"agree": 3, "disagree": 0}, "on_each_pair's_order": {"agree": 2, "disagree": 0, "too_close_to_tell": 1}, "mean_difference": 0.03, "mean_absolute_difference_as_percent_of_the_mean_size": 0.5, "mean_absolute_difference_in_changes_between_members_as_percent_of_their_mean_size": 42.4}, "CCSD(T) against ωB97M-V": {"on_each_member's_sign": {"agree": 3, "disagree": 0}, "on_each_pair's_order": {"agree": 3, "disagree": 0}, "mean_difference": 0.177, "mean_absolute_difference_as_percent_of_the_mean_size": 1.8, "mean_absolute_difference_in_changes_between_members_as_percent_of_their_mean_size": 33.3}}}, {"quantity": "the peak of the total cross section for ionisation by electrons, in Å²", "methods_and_checks": ["The binary-encounter-Bethe (BEB) model, on PySCF's Hartree–Fock orbitals with its threshold moved to DFT's ionisation energy, or on G₀W₀'s levels from ωB97X-D3(BJ). Both have core potentials beyond Ne. On 13 measured peak cross sections of main-group molecules (etchants, CO2 and halides of Si, Ga, Ge and Sn), BEB on Hartree–Fock's levels is off by a mean of 1.54 Å² (20.6%), and it misses the limits that were set beforehand (20% in values, 50% in their differences, and 85% of those with the right sign). On those 13, BEB on G₀W₀'s levels is off by 22.7%, and misses the limits too. On 7 more (alcohols, oxides of nitrogen and C2H2), which are too few to judge, the two are off by 12.5% and 20.6%, or 16.1% and 19.5% with a rough value for SiMe4."], "members": [{"member": "BMe3", "BEB on Hartree–Fock's levels": 11.1, "BEB on G₀W₀'s levels": 11.8}, {"member": "BMe2(OEt)", "BEB on Hartree–Fock's levels": 14.3, "BEB on G₀W₀'s levels": 15.8}, {"member": "B(OEt)3", "BEB on Hartree–Fock's levels": 21.7, "BEB on G₀W₀'s levels": 24.3}], "agreement": {"BEB on G₀W₀'s levels against BEB on Hartree–Fock's levels": {"on_each_member's_sign": {"agree": 3, "disagree": 0}, "on_each_pair's_order": {"agree": 3, "disagree": 0}, "mean_difference": 1.6, "mean_absolute_difference_as_percent_of_the_mean_size": 10.2, "mean_absolute_difference_in_changes_between_members_as_percent_of_their_mean_size": 17.9}}}, {"quantity": "the mean static electronic polarisability, in Å³", "methods_and_checks": ["ωB97M-V without its VV10 term, in PySCF, with all electrons in x2c-TZVPPall and diffuse functions. The polarisability is the electronic part alone, from the dipole in small static fields. The check that follows covers only the members that are marked as within it. On 16 measured polarisabilities (of hydrides, halides, three metallocenes and OsO4), ωB97M-V is off by a mean of 0.31 Å³ (3.6%), which passes the limit of 6% that was set beforehand, as do its trends."], "members": [{"member": "BMe3", "ωB97M-V": 8.11}, {"member": "BMe2(OEt)", "ωB97M-V": 10.5}, {"member": "B(OEt)3", "ωB97M-V": 15.1}]}]}